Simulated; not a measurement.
{"formula": "AgCd2GaSe4", "space_group": "Pmn2_1", "property": "lattice thermal conductivity", "of": {"temperature_K": 600}, "method": {"name": "the phonons' Boltzmann equation with three-phonon, four-phonon and isotope scattering, and wave-like tunnelling between branches, on forces from r²SCAN+rVV10", "program": "The DFT code, phono3py 4.13 and FourPhonon 1.3, with our own scripts for the force constants", "known_error": "In our tests near 300 K, some in PBEsol, crystals that were too anharmonic for this method or had imaginary modes came out at 0.3 to 4 times the measured value."}, "notes": ["The crystal is taken as perfectly ordered, and any mixing of its elements on one kind of site, as in a solid solution, would usually lower the conductivity, and greatly if their masses differ widely.", "An element's sites are numbered in the order in which the structure lists them.", "Wavevectors q are in the reciprocal axes of the conventional cell.", "The remaining notes are on the crystal's structure and ground state.", "r²SCAN+rVV10 puts Cu's and Ag's filled d levels too high, so such a compound's gap is typically 0.6 to 1.1 eV too narrow, and can close."], "caution": "Some of these results are doubtful; see the notes after them.", "values": {"conductivity_W_per_m_K": null}, "structure": {"cell": {"a": 8.481, "b": 7.217, "c": 6.912}, "sites": [["Ag", "2a", 0, 0.1579, 0], ["Cd", "4b", 0.2466, 0.3252, 0.495], ["Ga", "2a", 0, 0.8228, 0.4997], ["Se", "2a", 0, 0.1367, 0.6183], ["Se", "2a", 0, 0.822, 0.1513], ["Se", "4b", 0.2369, 0.6744, 0.6128]], "relaxed_in": "r²SCAN+rVV10", "starting_structure": "a calculated one from the Open Quantum Materials Database"}, "ground_state": {"method": "r²SCAN+rVV10", "program": "dft", "energy_above_hull_meV_per_atom": 2, "magnetic_order": "none"}, "notes_on_the_results": {"notes": ["The conductivity isn't settled, since in displacements as large as thermal motion's at 600 K the cubic forces are 32.2% of the harmonic ones, and we trust force constants of the lattice at rest only up to 30%. The fitted force constants give no imaginary phonon.", "Its phonons' widths are on average 9.6% of their frequencies, where we trust this perturbation theory only up to 8%. Without four-phonon scattering, whose calculated rates are unsure once they are so high, the mean width would be 5.9%. The solution itself came to 0.61 W/(m K), as a mean over directions. That and the figures below may be far off, and count as no values. In our tests, crystals that were too anharmonic mostly came out at 0.4 to 0.9 times their measured conductivities, but CuI at 4 times. The force constants were fitted to the forces in 86 randomly displaced supercells, with Born charges found by perturbation theory with r²SCAN.", "By direction, the solution came to 0.61 W/(m K) along a, 0.59 along b and 0.62 along c.", "The heat capacity is 1.55 MJ/(m³ K). In displacements as large as classical thermal motion's, the cubic forces are 32% of the harmonic ones. The strongest bonds set that figure, which says little of a loosely held atom. Over all the modes, most of which carry little heat, the phonons' widths are on average 9.6% of their frequencies, and would be 5.9% without four-phonon scattering. Four-phonon collisions make 40% of the scattering of those that carry the heat.", "Half of the heat is carried by phonons below 20 cm⁻¹, and nine tenths below 79, in a spectrum that reaches 259 and whose widest gap runs from 210 to 236. Half is carried by free paths of over 20 nm, in modes that hold 0.35% of the heat capacity. Half is carried by phonons that are faster than 1.4 km/s, and half by those that live longer than 12 ps. These medians follow whichever modes still carry the heat, so more scattering can raise them.", "By frequency, in steps of 10 cm⁻¹ from zero, the shares of the heat are 12, 36, 21, 6, 6, 5, 2, 3, 4 and 2%, with 4% above 100. By branch, counted from the lowest at each wavevector, the first 6 carry 30, 29, 9, 2, 1 and 1%, and the other 42 together 28%.", "These are the 8 modes with the largest shares of the heat on this mesh of 441 wavevectors, each with its number of equivalent wavevectors, its frequency, speed and lifetime, and their joint share: branch 1 at q = (1/7, 0, 0), ×2, 9 cm⁻¹, 1.5 km/s, 87 ps, 3.7%; branch 1 at q = (0, 1/7, 0), ×2, 10 cm⁻¹, 1.5 km/s, 73 ps, 3.6%; branch 2 at q = (1/7, 0, 1/9), ×4, 14 cm⁻¹, 2.0 km/s, 29 ps, 3.5%; branch 1 at q = (1/7, 1/7, 0), ×4, 13 cm⁻¹, 1.4 km/s, 48 ps, 3.4%; branch 3 at q = (1/7, 0, 0), ×2, 21 cm⁻¹, 3.5 km/s, 15 ps, 3.4%; branch 2 at q = (0, 1/7, 1/9), ×4, 15 cm⁻¹, 2.0 km/s, 24 ps, 3.2%; branch 3 at q = (0, 1/7, 0), ×2, 24 cm⁻¹, 3.4 km/s, 12 ps, 3.1%; branch 2 at q = (0, 0, 1/9), ×2, 8 cm⁻¹, 1.5 km/s, 87 ps, 3.1%. The modes nearest Γ also stand for the longer waves that the mesh misses, so their shares, and those of the lowest frequencies, depend on the mesh. The four-phonon rates are sampled at random, so the lifetime and share of a mode that is scattered mostly that way can be far off.", "It would be 68% higher without four-phonon scattering, the same with one isotope of each element, and the same by relaxation times, which treat every collision as resisting the flow. Tunnelling between modes gives 28% of it, or 0.17 W/(m K), which is left out of the shares of the heat above. Our own correction for the longest sound waves, which phono3py's mesh samples poorly, gives 13% of the conductivity. In grains of 100 nm, whose walls scatter every phonon, it is 0.50 W/(m K), or 82% as much. That includes 0.17 W/(m K) of tunnelling, which was calculated again with the walls' scattering added to the modes' widths. Of the heat in those grains, tunnelling aside, half is carried below 24 cm⁻¹ and nine tenths below 85, and the lowest three branches carry 58%. With tunnelling, the conductivity within such a grain is 0.50 W/(m K) along a, 0.48 along b and 0.51 along c. Tunnelling isn't calculated again for the mean values without four-phonon scattering and with one isotope of each element, but is held at 0.17 W/(m K).", "By the fitted force constants, the lowest optical mode at Γ is 26 cm⁻¹, moving the atoms mostly along a, with 53% of its kinetic energy on Ag and 33% on Se (31% on Se3); and the lowest mode of the waves that double the cell, at q = (0, 1/2, 0), is 25 cm⁻¹, moving the atoms mostly along a, with 41% of its kinetic energy on Ag, 37% on Se (29% on Se3) and 14% on Cd. Under 40 cm⁻¹ the fit can be off by tens of cm⁻¹, and can hide a weak instability. A mode can be low because its atoms are heavy, so these shares needn't show which atom is held most loosely.", "At 600 K its phonons are strongly damped. Heat then also shifts their frequencies, which is left out, and can change the value by a third or more.", "A separate calculation of its harmonic spectrum, by frozen waves, found no imaginary mode at its own wavevectors."]}, "run_times": {"this_property": ["Drawing of randomly displaced supercells: 1 s on 4 vCPUs (AMD EPYC).", "r²SCAN+rVV10 single point, 90 runs: from 11 s (64 atoms, 3 k-points) to 2.3 min (80 atoms, 12 k-points) on 16 vCPUs, summing to 62 min.", "r²SCAN DFPT permittivity and Born charges with their ground state (16 atoms, 72 k-points, further k-points of its own for the field's response): 3.8 min on 16 vCPUs (Intel Xeon).", "phono3py and FourPhonon, phonon Boltzmann transport with three-phonon scattering and randomly sampled four-phonon processes, after a fit of force constants to given forces (16 atoms, 441 three-phonon q-points): 2.9 min on 16 vCPUs (AMD EPYC).", "Together these used 18 vCPU-hours."]}}